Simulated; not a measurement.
{"formula": "La3Ir0.25Nb0.75O7", "space_group": "Cmcm", "property": "random alloy", "of": {"alloy": "La3Ir1-xNbxO7", "x": 0.75}, "method": {"name": "r²SCAN on a special quasirandom cell of 88 atoms, at 0 K and without the entropy of mixing; the gap is HSE06's without spin–orbit coupling, from that cell's highest filled level to its lowest empty one", "program": "The DFT code, and icet 4.0 for the arrangement", "known_error": "In our one test on a magnet of a 4d or 5d metal HSE06's gap was about 2 eV wider than the measured one, and in 44 magnetic insulators of 3d metals it missed by 0.7 eV on average."}, "notes": ["The gap is that of one small arrangement, whose outermost levels may lie on a few atoms, so it can differ in a larger cell.", "In our tests two codes' mixing energies differed by up to 1.3 meV per atom, which here would be 0.08 eV in the interaction parameter.", "Without a U, r²SCAN's gap in a compound with moments on an open d shell can be several times too narrow, or missing.", "HSE06 can hold up the moments of an open d shell, and open a false gap in a compound that is really a metal, or make a real gap far too wide.", "r²SCAN can choose the wrong magnetic order for an end member, or give one to a crystal that really has none.", "Spin–orbit coupling is left out, though it is strong on Ir, and can change or remove the moments, and with them the order and any gap.", "The cell holds only 2 Ir atoms, so it is a rough stand-in for a random alloy.", "The distances are means over each shared site's 6 nearest atoms.", "The formation energy is relative to double hcp La, fcc Ir, bcc Nb and O₂ molecules."], "structure": {"cell": {"a": 11.179, "b": 7.596, "c": 7.74}, "sites": [["La", "4a", 0, 0, 0], ["La", "8g", 0.2247, 0.3031, 0.25], [{"Ir": 0.25, "Nb": 0.75}, "4b", 0, 0.5, 0], ["O", "4c", 0, 0.4293, 0.25], ["O", "8g", 0.1309, 0.0266, 0.25], ["O", "16h", 0.1249, 0.3185, 0.5365]], "relaxed_in": "r²SCAN", "starting_structure": "one between the relaxed La3IrO7 and La3NbO7, both begun in the structure of La3IrO7, which is a calculated one from the Materials Project"}, "values": {"band_gap_eV": 1.83, "mixing_energy_meV_per_atom": -0.3, "interaction_parameter_eV_per_shared_site": -0.016, "formation_energy_eV_per_atom": -3.397, "net_spin_moment_μB_per_atom": 0.0, "mean_sizes_of_spin_moments_in_atomic_spheres_μB": {"Ir": 0.79}, "density_g_per_cm3": 6.53, "volume_Å3_per_atom": 14.94, "volume_above_vegards_law_percent": 0.5, "mean_nearest_neighbour_distances_Å": {"Ir–O": 1.98, "Nb–O": 2.0}}, "ground_state": {"method": "r²SCAN", "program": "dft", "energy_above_hull_meV_per_atom": 2}, "notes_on_the_results": {"notes": ["By a learned potential, La3IrO7 would distort in this structure and gain 2 meV per atom. Its energy and volume leave that out, while the alloy's cell was free to distort, so the mixing energy may be too low, and the departure from Vegard's law may be the distortion's.", "By a learned potential, La3NbO7 would distort in this structure and gain 4 meV per atom. Its energy and volume leave that out, while the alloy's cell was free to distort, so the mixing energy may be too low, and the departure from Vegard's law may be the distortion's.", "The cell's spins were started in the antiferromagnetic order that was found for La3IrO7. No other start was tried, so a lower state may exist, and a real alloy's spins may be disordered. The mixing energy is taken from each end member's own lowest state, which for La3NbO7 has no moments.", "The structure is the supercell's average, in La3IrO7's symmetry, and the atoms lie up to 0.30 Å from its sites. A learned potential took the relaxation's first steps, and DFT finished it."]}, "run_times": {"this_property": ["r²SCAN single point, 2 runs (22 atoms): 17 s (96 k-points, light settings) and 27 s (36 k-points, spin-polarised) on 4 vCPUs (AMD EPYC).", "r²SCAN single point, 16 runs (spin-polarised): from 9 s (22 atoms, 96 k-points, light settings) to 61 s (44 atoms, 160 k-points) on 16 vCPUs (AMD EPYC), summing to 6.2 min.", "r²SCAN relaxation, 2 runs (spin-polarised): 24 s (44 atoms, 36 k-points, 4 steps) and 33 s (22 atoms, 128 k-points, 8 steps) on 16 vCPUs (AMD EPYC).", "r²SCAN single point with band energies, 3 runs (44 atoms, 160 k-points, spin-polarised): from 72 s (bands at 17 k-points) to 2.2 min (bands at 65 k-points) on 16 vCPUs, summing to 5.0 min.", "r²SCAN single point with band energies (44 atoms, 24 k-points, bands at 12 k-points, spin-polarised): 88 s on 4 vCPUs (Intel Xeon Platinum 8488C).", "r²SCAN+SOC single point with band energies (44 atoms, 24 k-points, bands at 12 k-points): 11 min on 16 vCPUs (AMD EPYC).", "The learned potential PET-MAD, first guess at the structure, which DFT may not use (22 atoms): 14 s on 4 vCPUs (Intel Xeon).", "r²SCAN single point, 3 runs (22 atoms): from 24 s (128 k-points) to 27 s (36 k-points, spin-polarised) on 4 vCPUs (Intel Xeon), summing to 77 s.", "r²SCAN single point (88 atoms, 45 k-points, spin-polarised): 7.8 min on 16 vCPUs (Intel Xeon).", "r²SCAN relaxation, 2 runs: 8 s (22 atoms, 36 k-points, 5 steps) and 6.2 min (88 atoms, 18 k-points, spin-polarised, 7 steps) on 16 vCPUs (Intel Xeon).", "r²SCAN relaxation (22 atoms, 16 k-points, 5 steps): 14 s on 4 vCPUs (Intel Xeon).", "r²SCAN single point with band energies, 4 runs: from 12 s (22 atoms, 36 k-points, bands at 26 k-points) to 22 min (88 atoms, 45 k-points, bands at 86 k-points, spin-polarised) on 16 vCPUs (Intel Xeon), summing to 40 min.", "The learned potential PET-OMat, relaxations of the shaken end members, with the choice of their supercell (88 atoms): 1.9 min on 4 vCPUs (AMD EPYC).", "icet and the learned potential PET-OMat, search for a special quasirandom structure, and its relaxation to start DFT from (88 atoms): 54 s on 4 vCPUs (AMD EPYC).", "r²SCAN relaxation, unconverged (88 atoms, 18 k-points, spin-polarised, 6 steps): 5.0 min on 16 vCPUs (AMD EPYC).", "HSE06 single point with band energies (88 atoms, 6 k-points, bands at 3 k-points, spin-polarised): 3.7 min on 32 vCPUs (AMD EPYC).", "Together these used 24 vCPU-hours.", "Of these, the runs added for a random alloy's supercell (methods run: r²SCAN, a learned potential, HSE06) used 21 vCPU-hours.", "A calculation may also rest on runs that weren't added for it.", "Its runs, timed or not, include those on its pure end members."]}}